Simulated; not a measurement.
{"property": "hyperfine couplings of a paramagnetic defect, as ESR and ENDOR would see them", "host": "rock-salt MgO", "formula": "MgO", "defect": "a vacancy of Mg next to an interstitial H", "symbol": "v_Mg–H_i", "charge": 0, "spin_S": "1/2", "method": "Every coupling is calculated by DFT, and not measured, in the plane-wave PAW program VASP 6.6.1 (a patched build), with the tensors as in Szász, Hornos, Marsman and Gali (Phys. Rev. B 88, 075202). Each is under its method's name: the screened hybrid HSE06; DD-PBE0, an unscreened hybrid with a share of 1/ε∞ = 0.333 of exact exchange (with ε∞ from r²SCAN in our DFT code); the meta-GGA r²SCAN; or the GGA PBEsol. With less exact exchange a trapped carrier tends to spread further. The cell has 160 sites, on r²SCAN's lattice from our DFT code, with the Γ point alone, a cutoff of 405 eV and the PAW files H, Mg_pv and O. The starting structure and the spin came from an earlier search over sites, shapes and spins, in r²SCAN and HSE06 in our DFT code. HSE06 relaxed it at that spin, aiming at forces under 0.05 eV/Å. Each method was then made self-consistent at that one structure and spin, from HSE06's orbitals. The contact term includes VASP's perturbative term for the core's polarisation at O, which VASP finds with a GGA's potential in every method. It leaves out the frozen core's polarisation at Mg. The calculation is scalar-relativistic, with no spin–orbit coupling, and so has no g shift and no orbital term. It has no vibrations either. Nuclear spins, moments and abundances are from EasySpin's table, after Stone (IAEA INDC(NDS)-0658 and 0650).", "lab_check": "For nuclei other than transition-metal guests' own, the method passed its check against 73 measured couplings of 45 centres: HSE06's median error in a coupling's size was 7%, with 65 within 30%. DD-PBE0's was 7%, r²SCAN's 10% and PBEsol's 19%. HSE06's median error in 16 measured quadrupole couplings' sizes was 8%, and 58 of 71 centres had the point group of their source's model. Signs weren't checked, and many of the measured values were read from abstracts or from others' tables. Another 8 measured centres have no finished calculation.", "known_error": "In tests in HSE06 on a few centres, the largest coupling of the atom with the most spin changed by up to 7% in a cell twice as large (5 centres, in SiC, AlN, Si₃N₄ and HfO₂), by up to 3% with a higher cutoff and finer grids (9 centres), and by under 1% when relaxed further (10). In the first two of those tests, weaker couplings changed by up to 11% and 6%. All of those were at the Γ point. For five more centres in smaller cells of InGaZnO₄, In₂O₃ and ZnO, three of them at a mean-value point, the higher cutoff and finer grids changed none by over 4%. In narrower gaps the spin reaches further, and the errors are larger: for Se⁺ in Si, in PBEsol, 512 sites on a mesh changed the nearest Si's coupling by about 20%, and a weaker one by over a factor of two. Each PAW file was tested on a few small radicals or free ions, against all-electron X2C in PySCF in the same functional, with the coupling's operator by our own code. Each isotope below has VASP's error in a for the worst test with s-like spin, and for the worst with pure p or d spin, whose a comes from polarisation alone, where there was such a test. Those errors are percentages of the all-electron HSE06 value, and a positive one lies on the side away from zero. With p or d spin, much of r²SCAN's and PBEsol's difference from HSE06 in a is this error in the core's treatment, so b and the atoms' spins compare the functionals more fairly. The field gradients weren't tested in that way. Quadrupole couplings of B, Zn, Ga, Ge and In may be somewhat off. Searching 61 defects again, with three times the random moves, found a lower state at 7 of their 183 stable charges (4%).", "definitions": "Couplings are for H = S·A·I, with the state's whole spin S, and include the sign of the isotope's magnetic moment. The isotropic part a is the contact term. The axial part b is half of the dipolar principal value of largest size, so an axial tensor has a + 2b along its axis and a − b across it. At g = 2, 28.0 MHz splits a line by 1 mT. Vzz is the electric field gradient's principal value of largest size, and η is |Vxx − Vyy|/|Vzz|. In the methods other than HSE06, b and Vzz are from the principal values whose axes lie nearest to HSE06's. An atom's spin is the net spin, in electrons, of all the space that is nearer to it than to any other atom, so a vacancy's is shared among its neighbours. The parts by angular momentum are those within its PAW sphere, which misses much of a diffuse orbital and can take in some of a neighbour's. Places are in Å from the defect's middle. They and the axes are in the Cartesian frame of the primitive cell below. A small v is a vacancy.", "notes": ["DD-PBE0 gathers the spin more tightly, and has a force of 0.2 eV/Å at this structure. In a host that screens so weakly HSE06 can still spread a hole too far."], "structure_in_HSE06": {"in_words": "One H lies between the sites, with 1 O at 0.98 Å. A 6-fold site of Mg is empty, 1.03 Å from the H.", "atoms_as_element_x_y_z_spin": ["H 0.00 0.00 -0.52 0.00", "O 0.00 0.00 -1.50 0.00", "O 0.00 0.00 2.61 0.78", "O 2.21 0.00 0.51 0.03", "O -2.21 0.00 0.51 0.03", "O 0.00 2.22 0.51 0.03", "O 0.00 -2.22 0.51 0.03", "Mg 2.16 0.00 -1.54 0.00", "Mg -2.16 0.00 -1.54 0.00", "Mg 0.00 -2.16 -1.54 0.00", "Mg 0.00 2.17 -1.54 0.00", "Mg 2.05 -2.06 0.51 0.00", "Mg 2.05 2.06 0.51 0.00", "Mg -2.06 2.06 0.51 0.00", "Mg -2.06 -2.06 0.51 0.00"]}, "spin_on_all_atoms_by_element": {"HSE06": {"H": 0.0, "Mg": -0.02, "O": 1.02}, "DD-PBE0": {"H": 0.0, "Mg": -0.01, "O": 1.01}, "r²SCAN": {"H": 0.0, "Mg": -0.02, "O": 1.02}, "PBEsol": {"H": 0.0, "Mg": -0.01, "O": 1.01}}, "isotopes": {"¹H": {"I": "1/2", "γ/2π_MHz/T": 42.577, "natural_abundance_percent": 99.9885, "tests_on_radicals": {"with s-like spin": {"all_electron_a_in_HSE06_MHz": 1440, "VASP's_error_percent": {"HSE06": 0, "r²SCAN": 1, "PBEsol": 0}}}}, "¹⁷O": {"I": "5/2", "γ/2π_MHz/T": -5.774, "Q_barn": -0.0256, "natural_abundance_percent": 0.038, "tests_on_radicals": {"with s-like spin": {"all_electron_a_in_HSE06_MHz": -275, "VASP's_error_percent": {"HSE06": 3, "r²SCAN": 15, "PBEsol": 6}}, "with pure p spin": {"all_electron_a_in_HSE06_MHz": -58.8, "VASP's_error_percent": {"HSE06": 5, "r²SCAN": 69, "PBEsol": 19}}, "VASP's_error_in_b_in_HSE06_percent": 2}}, "²⁵Mg": {"I": "5/2", "γ/2π_MHz/T": -2.608, "Q_barn": 0.199, "natural_abundance_percent": 10.0, "tests_on_radicals": {"with s-like spin": {"all_electron_a_in_HSE06_MHz": -177, "VASP's_error_percent": {"HSE06": 0, "r²SCAN": -6, "PBEsol": 0}}, "VASP's_error_in_b_in_HSE06_percent": 1}}}, "about_the_shells": "No symmetry was imposed on the runs. The approximate point group has those of the crystal's operations that keep the nearby atoms within 0.07 Å (0.2 Å in a flexible network, if its bonds match), and the main spins and their couplings within 15%, in HSE06 or on a mesh if one was run. Spins and tensors are averaged over it, since the supercell and its k-point often have less symmetry than the defect. Where they split like nuclei by more than that, the group found is too low. A shell is the nuclei of one element that lie about as far from the defect's middle and whose principal values match within about 5% of the largest, by symmetry or by chance. Its values are their mean, and its place, neighbours and axis are those of one of them. Only the defect's own atoms, those with the most spin and the most strongly coupled are given, and none that lies nearly as close to the defect's image in the next cell. The values are for one frozen structure, whose spin can be gathered on fewer atoms than ESR finds. A real centre that hops or tunnels between like distortions shows their average, and one on another of the host's sites may differ.", "approximate_point_group": "C4v", "shells": [{"nucleus": "¹H", "count": 1, "role": "the defect's own", "place_Å": "0.00 0.00 -0.52", "from_the_nearest_atom_with_the_most_spin_Å": 3.13, "neighbours": "1 O at 0.98 Å", "spin_on_each_atom": {"HSE06": -0.002, "DD-PBE0": -0.002, "r²SCAN": -0.001, "PBEsol": -0.001}, "isotropic_a_MHz": {"HSE06": 0.04, "DD-PBE0": 0.11, "r²SCAN": -0.02, "PBEsol": -0.02}, "axial_b_MHz": {"HSE06": 2.08, "DD-PBE0": 2.3, "r²SCAN": 1.55, "PBEsol": 1.16}, "principal_values_in_HSE06_MHz": [4.2, -2.03, -2.03], "axis_of_b_in_HSE06": "0.00 0.00 1.00"}, {"nucleus": "¹⁷O", "count": 1, "role": "the one with the most spin in HSE06", "place_Å": "0.00 0.00 2.61", "neighbours": "5 Mg at 2.14 to 2.23 Å", "spin_on_each_atom": {"HSE06": 0.778, "DD-PBE0": 0.843, "r²SCAN": 0.6, "PBEsol": 0.458}, "spin_in_its_sphere_in_HSE06": {"s": 0.012, "p": 0.621}, "isotropic_a_MHz": {"HSE06": -46.1, "DD-PBE0": -52.2, "r²SCAN": -75.5, "PBEsol": -21.1}, "core's_part_of_a_in_HSE06_MHz": 96.9, "axial_b_MHz": {"HSE06": -115, "DD-PBE0": -124, "r²SCAN": -90.1, "PBEsol": -66.8}, "principal_values_in_HSE06_MHz": [-277, 69.4, 69.4], "axis_of_b_in_HSE06": "0.00 0.00 1.00", "quadrupole_coupling_eQVzz/h_MHz": {"HSE06": -14.6, "DD-PBE0": -15.9, "r²SCAN": -11.0, "PBEsol": -7.82}, "η_in_HSE06": 0.0}, {"nucleus": "¹⁷O", "count": 4, "place_Å": "0.00 2.07 4.70", "from_the_nearest_atom_with_the_most_spin_Å": 2.94, "neighbours": "6 Mg at 2.08 to 2.15 Å", "spin_on_each_atom": {"HSE06": 0.027, "DD-PBE0": 0.022, "r²SCAN": 0.035, "PBEsol": 0.037}, "spin_in_its_sphere_in_HSE06": {"s": 0.001, "p": 0.025}, "isotropic_a_MHz": {"HSE06": -2.18, "DD-PBE0": -2.57, "r²SCAN": -3.89, "PBEsol": -1.21}, "core's_part_of_a_in_HSE06_MHz": 4.03, "axial_b_MHz": {"HSE06": -5.03, "DD-PBE0": -4.23, "r²SCAN": -6.0, "PBEsol": -6.0}, "principal_values_in_HSE06_MHz": [-12.2, 2.86, 2.83], "axis_of_b_in_HSE06": "0.00 0.68 0.73", "quadrupole_coupling_eQVzz/h_MHz": {"HSE06": -0.72, "DD-PBE0": -0.66, "r²SCAN": -0.75, "PBEsol": -0.72}, "η_in_HSE06": 0.61}, {"nucleus": "¹⁷O", "count": 4, "place_Å": "2.21 0.00 0.51", "from_the_nearest_atom_with_the_most_spin_Å": 3.05, "neighbours": "5 Mg at 2.02 to 2.06 Å", "spin_on_each_atom": {"HSE06": 0.027, "DD-PBE0": 0.019, "r²SCAN": 0.043, "PBEsol": 0.045}, "spin_in_its_sphere_in_HSE06": {"s": 0.001, "p": 0.024}, "isotropic_a_MHz": {"HSE06": -2.64, "DD-PBE0": -2.79, "r²SCAN": -4.61, "PBEsol": -1.51}, "core's_part_of_a_in_HSE06_MHz": 3.86, "axial_b_MHz": {"HSE06": -4.8, "DD-PBE0": -3.62, "r²SCAN": -7.02, "PBEsol": -7.01}, "principal_values_in_HSE06_MHz": [-12.2, 2.16, 2.15], "axis_of_b_in_HSE06": "0.81 0.00 -0.58", "quadrupole_coupling_eQVzz/h_MHz": {"HSE06": 0.8, "DD-PBE0": 0.82, "r²SCAN": 0.79, "PBEsol": 0.88}, "η_in_HSE06": 0.77}, {"nucleus": "²⁵Mg", "count": 1, "place_Å": "0.00 0.00 4.84", "from_the_nearest_atom_with_the_most_spin_Å": 2.23, "neighbours": "6 O at 2.01 to 2.23 Å", "spin_on_each_atom": {"HSE06": 0.008, "DD-PBE0": 0.01, "r²SCAN": 0.005, "PBEsol": 0.005}, "spin_in_its_sphere_in_HSE06": {"s": -0.002, "p": 0.001, "d": 0.003}, "isotropic_a_MHz": {"HSE06": 5.64, "DD-PBE0": 5.13, "r²SCAN": 4.39, "PBEsol": 2.74}, "axial_b_MHz": {"HSE06": -0.81, "DD-PBE0": -0.93, "r²SCAN": -0.61, "PBEsol": -0.48}, "principal_values_in_HSE06_MHz": [6.45, 6.45, 4.01], "axis_of_b_in_HSE06": "0.00 0.00 1.00", "quadrupole_coupling_eQVzz/h_MHz": {"HSE06": 6.35, "DD-PBE0": 7.18, "r²SCAN": 4.49, "PBEsol": 2.85}, "η_in_HSE06": 0.0}, {"nucleus": "²⁵Mg", "count": 4, "place_Å": "0.00 -2.14 2.55", "from_the_nearest_atom_with_the_most_spin_Å": 2.14, "neighbours": "6 O at 2.04 to 2.15 Å", "spin_on_each_atom": {"HSE06": -0.005, "DD-PBE0": -0.005, "r²SCAN": -0.005, "PBEsol": -0.003}, "spin_in_its_sphere_in_HSE06": {"s": -0.001, "p": -0.001, "d": -0.001}, "isotropic_a_MHz": {"HSE06": 2.12, "DD-PBE0": 2.04, "r²SCAN": 2.02, "PBEsol": 1.83}, "axial_b_MHz": {"HSE06": -0.23, "DD-PBE0": -0.25, "r²SCAN": -0.13, "PBEsol": -0.11}, "principal_values_in_HSE06_MHz": [2.38, 2.33, 1.66], "axis_of_b_in_HSE06": "0.00 1.00 0.04", "quadrupole_coupling_eQVzz/h_MHz": {"HSE06": 3.39, "DD-PBE0": 3.85, "r²SCAN": 2.14, "PBEsol": 1.1}, "η_in_HSE06": 0.47}], "agreement_between_methods": {"about": "Each is against HSE06. The overlap is 1 − Σ|s − s′|/Σ(|s| + |s′|) over all atoms, and is 1 where their spins are the same. The counts and the mean are over the shells above that have a principal value of 5 MHz or more in HSE06, and the mean is of the changes' sizes, in the principal value whose axis lies nearest to that of HSE06's largest.", "DD-PBE0": {"overlap_of_the_atoms'_spins": 0.93, "shells_with_the_same_sign_of_a": "4 of 4", "same_strongest_shell": true, "mean_change_in_the_largest_principal_value_percent": 11}, "r²SCAN": {"overlap_of_the_atoms'_spins": 0.83, "shells_with_the_same_sign_of_a": "4 of 4", "same_strongest_shell": true, "mean_change_in_the_largest_principal_value_percent": 28}, "PBEsol": {"overlap_of_the_atoms'_spins": 0.69, "shells_with_the_same_sign_of_a": "4 of 4", "same_strongest_shell": true, "mean_change_in_the_largest_principal_value_percent": 32}}, "host_crystal": {"space_group": "Fm-3m", "primitive_cell_Å": ["2.1019 -2.1019 0.0000", "-2.1019 0.0000 -2.1019", "2.1019 2.1019 0.0000"], "supercell_matrix": [[1, 4, 5], [-1, -2, 3], [3, -2, -1]], "nearest_image_Å": 12.6}, "run_times": ["a rough start in PBEsol or PBEsol+U, an HSE06 relaxation, and the couplings in HSE06 and then in the three other methods, in VASP (160 atoms): 5,468 s on 16 vCPUs (AMD EPYC)."]}